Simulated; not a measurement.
{"formula": "CaLa6Mg5", "space_group": "Cmmm", "property": "optical response and colour of a metal", "method": {"name": "r²SCAN", "program": "dft", "known_error": "In our tests on 21 metals, its reflectance near 633 nm missed the measured one by 4 percentage points in the median, but by 19 to 28 in copper, TiN and AuAl₂, and in an earlier test by 38 in VN."}, "notes": ["The spectrum is that of independent particles, without local fields or spin–orbit coupling. The free electrons' damping isn't calculated, but taken as 0.1 eV. The transitions between bands are smeared by 0.1 eV, and their lifetimes, which would smooth peaks and dips, are left out.", "A reflectance is a flat surface's at normal incidence, and the colour is that of its mirror reflection in daylight. They and ε are means over polarisations. The film is free-standing and has that mean ε, and the sunlight is AM1.5G. The sphere is far smaller than the wavelength, and a value for a range is a mean over photon energy.", "r²SCAN misplaces the f levels of La, so the transitions from or to them are unreliable.", "The lowest plasmon is taken as the first energy at which ε₁ rises through zero with an ε₂ under 2, or under 5 if that zero is sharp. The strongest peak of energy loss can lie far higher. Over 8 eV ε₁ often grazes zero, so the plasmon can be many eV wide, and another zero could have counted. Its energy hasn't been tested against measurement."], "values": {"unscreened_plasma_energy_of_free_electrons_eV": 2.23, "least_unscreened_plasma_energy_over_polarisations_eV": 1.85, "polarisation_of_plasmon_and_onset": "along c", "lowest_plasmon_eV": 10.13, "interband_onset_eV": null, "reflectance_percent": {"450 nm": 57, "550 nm": 59, "633 nm": 65, "650 nm": 66}, "permittivity_at_633_nm": {"ε1": -10, "ε2": 17}, "interband_ε2": {"0.5 eV": 57, "0.75 eV": 38, "1 eV": 37, "1.25 eV": 35, "1.5 eV": 30, "2 eV": 16, "3 eV": 8.4, "5 eV": 4.6}, "plasmonic_quality_−ε1/ε2_at_633_nm": 0.61, "colour_CIELAB": {"L*": 82, "a*": 4, "b*": 3, "C*": 6}, "sunlight_absorbed_by_an_opaque_piece_percent": 38, "daylight_through_a_10_nm_film_percent": 31, "width_of_hyperbolic_range_eV": 0.0, "absorption_of_a_small_sphere_in_water_um2_per_um3": {"400 to 700 nm": 23, "700 to 1350 nm": 4.5}, "mean_interband_ε2_from_800_to_2500_nm": 37}, "structure": {"cell": {"a": 5.686, "b": 17.119, "c": 8.056}, "sites": [["Ca", "2a", 0, 0, 0], ["La", "4l", 0, 0.5, 0.2657], ["La", "8n", 0, 0.1719, 0.2587], ["Mg", "2d", 0, 0, 0.5], ["Mg", "4i", 0, 0.3388, 0], ["Mg", "4j", 0, 0.3351, 0.5]], "relaxed_in": "r²SCAN", "starting_structure": "a calculated one from the Alexandria database"}, "ground_state": {"method": "r²SCAN", "program": "dft", "energy_above_hull_meV_per_atom": 26, "magnetic_order": "none"}, "notes_on_the_results": {"notes": ["The free electrons' plasma energy is 2.23 eV (2.3 along a, 1.9 along b and 2.5 along c). The plasmon is given for light polarised along c, where the crystal conducts best. That polarisation's ε₁ first rises through zero at 0.72 eV, but with an ε₂ of 35 that is too damped to count as a plasmon. The lowest zero that is sharp, or has little loss, is the plasmon at 10.13 eV.", "Up to 8 eV, the mean ε₂ of the transitions between bands has a local peak of 5.6 at 5.2 eV. For light polarised along c, the ε₂ of the transitions between bands is already over 1 at 0.3 eV, the lowest energy that is looked at, so no onset is given. A clear window, in which it stays under 1 just above the plasmon, is looked for only where the plasmon lies under 5 eV.", "Between 0.5 and 5 eV, a small sphere of it in water absorbs with its most prominent peak at 4.36 eV, where its cross-section for each volume is 112 μm² per μm³ and ε is −2.0 + 3.4i for the polarisation that absorbs most. The sphere's plasmon needs ε₁ near −3.5 and a small ε₂.", "From 4.91 eV to 5.13 eV, ε₁ is negative for one polarisation and positive for another, and that is the widest of several such stretches. But to count as hyperbolic it has to be larger in size than ε₂ in both, and no such range is 0.05 eV wide. Within that stretch it comes nearest at 5.03 eV, where ε is 0.01 + 4.7i along a, 0.45 + 4.6i along b and −0.53 + 5.3i along c."]}, "run_times": {"this_property": ["r²SCAN single point with independent-particle optics (12 atoms, 160 k-points, 80-point k-mesh for the optics, 248 bands, k·p interpolation between the k-points): 3.6 min on 4 vCPUs (AMD EPYC)."]}}